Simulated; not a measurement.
{"formula": "Dy2O3", "space_group": "Ia-3", "property": "point defect", "of": {"defect": "O vacancy"}, "method": {"name": "HSE06 supercell at one k-point, with the atoms relaxed from where r²SCAN left them after a search in PBEsol, and corrected for its size, with r²SCAN's changes of energy in a larger supercell of 160 atoms", "program": "VASP 6.6.1, with our DFT code for the band gap and the permittivities, and pydefect 0.10.1 for the correction", "known_error": "Seven anion vacancies' levels were 0.5 eV from measured ones on average; those tests had no larger supercell and no relaxation in the hybrid."}, "notes": ["Charges from +2 to −2 were calculated, in a supercell of 80 atoms whose images lie 10.6 Å apart. There, at one mean-value k-point, away from Γ, VASP relaxed nine defect structures with PBEsol, and then, with r²SCAN, the best at each charge that the defect held. A relaxation stops, often at its first step in the second functional, once it is predicted to gain under 4 meV more in the first or 8 meV in the second, and that gain is counted. One that runs out of steps may have up to 50 meV left. The size correction (after Kumagai and Oba) uses a static permittivity of 12.8.", "The remaining notes are on the crystal's structure and ground state.", "Dy is calculated as trivalent, with its 4f electrons held in the core, so their moment and levels are left out. Its PAW file is pslibrary's, regenerated with an added f projector that was set by agreement with VASP.", "The gap in r²SCAN is usually too narrow, but the 4f levels that are left out, above all Pr's and Tb's, can really lie inside a wide gap, and make the real one narrower still."], "caution": "Some of these results are doubtful; see the notes after them.", "values": {"host_band_gap_eV": 5.48, "stable_charges": [2, 1, 0, -1], "transition_levels": [{"charges": "+2/+1", "above_valence_band_eV": 3.07, "below_conduction_band_eV": 2.41}, {"charges": "+1/0", "above_valence_band_eV": 4.18, "below_conduction_band_eV": 1.31}, {"charges": "0/-1", "above_valence_band_eV": 5.38, "below_conduction_band_eV": 0.11}], "capture_of_a_carrier": {"charge_before": 1, "captures": "hole", "zero_phonon_line_eV": 3.07, "relaxation_energy_eV": 0.99, "mean_phonon_energy_meV": 47, "huang_rhys_factor": 20.9, "classical_barrier_to_nonradiative_capture_eV": 1.1, "emission_peak_if_radiative_eV": 2.09, "emission_width_at_300_K_eV": 0.6}}, "structure": {"cell": {"a": 10.598}, "sites": [["Dy", "8a", 0, 0, 0], ["Dy", "24d", 0.2825, 0, 0.25], ["O", "48e", 0.0986, 0.141, 0.6295]], "relaxed_in": "r²SCAN", "starting_structure": "a calculated one from the Materials Project"}, "ground_state": {"method": "r²SCAN", "program": "our DFT code", "energy_above_hull_meV_per_atom": 0, "magnetic_order_without_4f_moments": "none"}, "notes_on_the_results": {"notes": ["VASP then relaxed the perfect cell and five of the defect's structures in HSE06, on the same lattice. The perfect cell's atoms moved by up to 0.01 Å, which gained 0.01 eV, and the defect's structures were given the same moves beforehand. The valence-band top is the perfect cell's highest level, moved by r²SCAN's step from its k-point to the true top, and the gap of 5.5 eV is HSE06's by our DFT code. The 4f electrons of Dy are held in the core, so any band edge, level or trapping that they would bring is left out.", "With r²SCAN, VASP also relaxed the states that are stable or nearly so in a larger supercell, of 160 atoms whose images lie 15.0 Å apart, and corrected them likewise. That changed their energies by +0.01 eV at +2, 0.00 eV at +1, 0.00 eV at 0 and +0.02 eV at −1. HSE06 wasn't run in that cell, and its energies at those charges are given the same changes.", "As the Fermi level rises through the gap, the defect's charge goes from +2 to +1, then 0, then −1. (+2/+1) lies 3.07 eV above the valence-band top and 2.41 eV below the conduction-band bottom. (+1/0) lies 4.18 eV above the valence-band top and 1.31 eV below the conduction-band bottom. (0/−1) lies 5.38 eV above the valence-band top and 0.11 eV below the conduction-band bottom.", "Counting from the valence-band top, the study from r²SCAN's energies, in the same gap, has (+2/+1) at 2.97 eV; (+1/0) at 4.16 eV; (0/−1) at 5.28 eV.", "At a charge of +2, its 4 nearest Dy (at first 2.25 to 2.33 Å away) move about 0.25 Å outwards. At a charge of +1, with one unpaired electron and 79% of the atoms' spin on four Dy, its 4 nearest Dy (at first 2.25 to 2.33 Å away) move about 0.15 Å outwards. At a charge of 0, its 4 nearest Dy (at first 2.25 to 2.33 Å away) move about 0.05 Å outwards. At a charge of −1, with one unpaired electron and 45% of the atoms' spin on two Dy, its 4 nearest Dy (at first 2.25 to 2.33 Å away) move about 0.05 Å outwards.", "The defect's own relaxation in HSE06 gained 0.01 eV at +2, 0.02 eV at +1, 0.01 eV at 0, 0.01 eV at −1 and 0.07 eV at −2.", "At a charge of +1 the defect can capture a hole from the valence-band top, which frees 3.07 eV. The atoms then move, by 3.2 amu^½ Å in mass-weighted distance, and give 0.99 eV to phonons, so the emission peaks at 2.09 eV. Of that relaxation, 0.33 eV is the correction for the cell's size, mostly for the ions' polarisation beyond it. The motion and its forces are only those within the cell. By the forces that set off that motion, the phonons' mean energy is 47 meV, and so the Huang–Rhys factor is 21. That makes the band 0.51 eV wide at half its height in the cold, and 0.60 eV at 300 K. The two states' parabolas cross 1.1 eV up, which is the classical barrier to capture without light. Any error in HSE06's gap passes into these energies. Stiff modes rule the phonons' mean energy, so the Huang–Rhys factor is a lower bound. In our one test, HSE06 put the emission of C in GaN 0.6 eV too low.", "The level (0/−1) lies so near the conduction-band bottom that the charge −1 may not be stable. HSE06 often makes so wide a gap too narrow, by a few tenths of an eV or, in the widest, by over 2 eV, so levels may lie further from one edge or both than is given, and one just inside the true gap may be missed.", "The remaining notes are on the crystal's structure and ground state.", "Only estimates put some other structures of this formula higher, so one may still be lower. They rest partly on a stored DFT result in VASP's r²SCAN+rVV10, shifted by a fit to the scale of our DFT code's r²SCAN, and partly on a structure that a learned potential relaxed, and DFT didn't."]}, "run_times": {"this_property": ["Our DFT code, r²SCAN single point (40 atoms, 3×3×3 k-mesh): 10 s on 4 vCPUs (AMD EPYC).", "Our DFT code, HSE06 single point with band energies (40 atoms, 2×2×2 k-mesh, bands at 2 k-points): 2.6 min on 16 vCPUs (AMD EPYC).", "Our DFT code, r²SCAN single point with band energies (40 atoms, 32 k-points, bands at 4 k-points): 18 s on 4 vCPUs (AMD EPYC).", "Our DFT code, r²SCAN DFPT Γ-point phonons, permittivity and Born charges with their ground state (40 atoms, 3×3×3 k-mesh): 9.3 min on 16 vCPUs (AMD EPYC).", "pydefect, finite-size charge corrections, 20 runs: 2 to 3 s each on 4 vCPUs (AMD EPYC), summing to 49 s.", "Its runs, timed or not, include those on the perfect crystal, and the semilocal search for the defect's structures."]}}